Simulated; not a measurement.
{"formula": "YCo5P3", "space_group": "Pnma", "property": "altermagnetism and spin splitting", "method": {"name": "r²SCAN", "program": "dft", "known_error": "Its classing of a given order agreed with a second analysis for all 137 antiferromagnets in our tests, so it is as sure as the calculated order and structure."}, "notes": ["The remaining notes are on the crystal's structure and ground state.", "r²SCAN can give a metal moments that are too large, or that the real one lacks, and can choose the wrong order."], "caution": "The crystal's structure or ground state is in some doubt; see the notes after the results.", "values": {"is_altermagnet": false, "largest_spin_moment_within_a_sphere_μB": 1.42, "best_other_order_less_best_altermagnet_meV_per_magnetic_atom": -0.8}, "structure": {"cell": {"a": 11.66, "b": 3.652, "c": 10.189}, "sites": [["Y", "4c", 0.202, 0.25, 0.0821], ["Co", "4c", 0.1756, 0.25, 0.7792], ["Co", "4c", 0.1974, 0.25, 0.3829], ["Co", "4c", 0.4328, 0.25, 0.9673], ["Co", "4c", 0.488, 0.25, 0.5935], ["Co", "4c", 0.4918, 0.25, 0.2124], ["P", "4c", 0.1127, 0.25, 0.5809], ["P", "4c", 0.3674, 0.25, 0.7717], ["P", "4c", 0.3919, 0.25, 0.3971]], "relaxed_in": "r²SCAN", "starting_structure": "a calculated one from the Materials Project"}, "ground_state": {"method": "r²SCAN", "program": "dft", "energy_above_hull_meV_per_atom": 0, "magnetic_order": "antiferromagnetic", "kind_of_order_is_decided_in_this_method": false}, "notes_on_the_results": {"notes": ["In the calculated order, spins are parallel out to 2.54 Å, and opposed in all of the Co4–Co4 pairs at 2.65 Å and in none of the Co4–Co5 pairs at 2.70 Å. That leaves out the Co atoms with smaller moments. An element's sites are numbered as they come in the structure. The real crystal's pattern can be another.", "It isn't an altermagnet, since an inversion takes one spin's atoms to the other's, which makes the two spins' bands the same at every k-point. Of the orders that were searched, the best altermagnet lies within 4 meV per magnetic atom of it, which is too close to rank. That compares the best order of each sort on the structure and k-points of the search's rougher runs, and so leaves out what each gains by relaxing.", "The remaining notes are on the crystal's structure and ground state.", "The magnetic order is undecided, since the lowest states are too close to rank with confidence."]}}